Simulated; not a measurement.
{"formula": "Na3Ba7Pd2", "space_group": "Cmmm", "property": "electric field gradients and quadrupole couplings", "method": {"name": "r²SCAN", "program": "our DFT code", "known_error": "In our tests on 74 crystals, 83 quadrupole couplings of various elements lay typically 10% from the measured ones, and within 25% four times in five, though small ones can be far off."}, "notes": ["The gradients are for atoms at rest. Vzz is the tensor's principal value of largest size. A coupling is the size of eQVzz/h, for the isotope's tabulated quadrupole moment Q (Stone, IAEA, INDC(NDS)-0833, 2021). A site's number counts its element's sites in the structure's order.", "The gradient at Pd is what is left of large parts that cancel. In our repeats of gradients over 0.3 × 10²¹ V/m² that passed our other checks, our DFT code's and VASP's sizes differed by over a quarter at 3 of 36 sites of Pd and 12 of 55 of Pt."], "caution": "Some of these results are doubtful; see the notes after them.", "structure": {"cell": {"a": 6.316, "b": 31.054, "c": 6.3}, "sites": [["Na", "2a", 0, 0, 0], ["Na", "4i", 0, 0.2038, 0], ["Ba", "2c", 0.5, 0, 0.5], ["Ba", "4i", 0, 0.3995, 0], ["Ba", "4j", 0, 0.103, 0.5], ["Ba", "4j", 0, 0.2981, 0.5], ["Pd", "4j", 0, 0.3978, 0.5]], "relaxed_in": "r²SCAN", "starting_structure": "a calculated one from the Alexandria database"}, "values": {"sites": {"Na1": {"Vzz_1e21_V_per_m2": -0.03}, "Na2": {"Vzz_1e21_V_per_m2": -0.03}, "Ba1": {"Vzz_1e21_V_per_m2": -6.47, "asymmetry": 0.04, "isotope": "137Ba", "quadrupole_coupling_size_MHz": 36.9, "highest_NQR_line_MHz": 18.5}, "Ba2": {"Vzz_1e21_V_per_m2": -8.8, "asymmetry": 0.06, "isotope": "137Ba", "quadrupole_coupling_size_MHz": 50.2, "highest_NQR_line_MHz": 25.1}, "Ba3": {"Vzz_1e21_V_per_m2": -7.62, "asymmetry": 0.13, "isotope": "137Ba", "quadrupole_coupling_size_MHz": 43.5, "highest_NQR_line_MHz": 21.8}, "Ba4": {"Vzz_1e21_V_per_m2": 3.09, "asymmetry": 0.94, "isotope": "137Ba", "quadrupole_coupling_size_MHz": 17.6, "highest_NQR_line_MHz": 10.0}, "Pd": {"Vzz_1e21_V_per_m2": 0.67, "asymmetry": 0.0, "isotope": "105Pd", "quadrupole_coupling_size_MHz": 10.6, "highest_NQR_line_MHz": 3.19}}}, "ground_state": {"method": "r²SCAN", "program": "our DFT code", "energy_above_hull_meV_per_atom": 21, "magnetic_order": "none"}, "notes_on_the_results": {"notes": ["At Na1, a coarser mesh of k-points changes the gradient by 22%.", "At Na2, a coarser mesh of k-points changes the gradient by 19%.", "At Ba1, Ba2, Ba3, Ba4 and Pd, a coarser mesh of k-points may change the gradient by up to a quarter, or by 0.04 × 10²¹ V/m² where it is small.", "At Na1 the asymmetry comes out as 0.49, with Vzz along a, and 23Na's coupling and highest NQR line as 0.087 and 0.045 MHz. Only Vzz is given as a value, and it shows only that the gradient is near zero, since in a metal so small a one may be mostly the k-mesh's noise.", "At Na2 the asymmetry comes out as 0.26, with Vzz along c, and 23Na's coupling and highest NQR line as 0.079 and 0.04 MHz. Only Vzz is given as a value, and it shows only that the gradient is near zero, since in a metal so small a one may be mostly the k-mesh's noise.", "Where the asymmetry is near 1, Vzz's sign and axis say little."]}, "run_times": {"this_property": ["Our DFT code, r²SCAN single point with electric field gradients, 2 runs (12 atoms): 19 s (144 k-points) and 45 s (280 k-points) on 16 vCPUs (Intel Xeon)."]}}